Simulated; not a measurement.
{"formula": "Y4AgZn", "space_group": "P4/mmm", "property": "relaxed structure and formation energy", "method": {"name": "r²SCAN", "program": "dft", "known_error": "On alloys and other crystals with few anions or none in our tests, it missed measured formation enthalpies by 0.05 eV per atom and volumes by 1.5% on average. Its competing phases and elements may have used any of our builds. Put on one zero, their energies agreed within 0.13 meV per atom in nine of ten, but about one magnetic run in fifty ended in another state."}, "notes": ["A learned potential took the relaxation's first steps, and DFT finished it. No distortion of lower symmetry was looked for, except any that an order of spins or orbitals brings, so the crystal may be unstable against one.", "The hull is built from a list of measured and predicted phases of these elements, in the same method. Most of those were relaxed by a learned potential and then loosely by DFT, which in a few left the potential's cell as it was.", "In our tests the cohesive energies of 22 transition metals missed by 0.4 eV per atom on average, and a compound carries its elements' errors in proportion.", "The states at the Fermi level are averaged over about 0.1 eV.", "A label such as Y1 counts that element's sites, in the structure's order.", "The formation energy is relative to hcp Y (ferromagnetic in r²SCAN, unlike the real metal; the moments lower that metal by about 40 meV per Y atom), fcc Ag and hcp Zn.", "Our list of phases has no other structure of this formula, so none was compared.", "r²SCAN can give a metal moments that are too large, or that the real one lacks, and can choose the wrong order."], "caution": "Some of these results are doubtful; see the notes after them.", "structure": {"cell": {"a": 3.599, "c": 12.388}, "sites": [["Y", "2g", 0, 0, 0.357], ["Y", "2h", 0.5, 0.5, 0.1475], ["Ag", "1a", 0, 0, 0], ["Zn", "1d", 0.5, 0.5, 0.5]], "relaxed_in": "r²SCAN", "before_relaxation": {"source": "a calculated one from the Alexandria database", "space_group": "P4/mmm", "cell": {"a": 3.598, "c": 12.442}, "sites": [["Y", "2g", 0, 0, 0.3579], ["Y", "2h", 0.5, 0.5, 0.1492], ["Ag", "1a", 0, 0, 0], ["Zn", "1d", 0.5, 0.5, 0.5]]}}, "values": {"formation_energy_eV_per_atom": -0.215, "energy_above_hull_meV_per_atom": 33, "cohesive_energy_eV_per_atom": 3.68, "band_gap_eV": 0.0, "states_at_fermi_level_per_eV_per_atom": 0.71, "unenhanced_sommerfeld_coefficient_mJ_per_K2_per_mol_of_atoms": 1.68, "density_g_per_cm3": 5.47, "volume_Å3_per_atom": 26.74, "magnetic_order": "ferromagnetic", "kind_of_order_is_decided_in_this_method": false, "net_moment_μB_per_formula_unit": 2.27, "dimensions_of_bonding": 3, "is_polar": false, "nearest_neighbours_Å": {"Y–Zn": 3.1, "Y–Ag": 3.13}, "neighbours": {"Y1": "4 Zn at 3.10 Å and 9 Y (1 at 3.54, 4 at 3.60 and 4 at 3.63 Å)", "Y2": "4 Ag at 3.13 Å and 9 Y (4 at 3.60, 4 at 3.63 and 1 at 3.65 Å)", "Ag": "8 Y at 3.13 Å and 4 Ag at 3.60 Å", "Zn": "8 Y at 3.10 Å [cube]"}, "shortest_distances_of_other_pairs_Å": {"Zn–Zn": 3.6}, "lowest_mixture_of_other_formulas": [{"formula": "Y2Ag", "space_group": "Pnma", "share_of_atoms": 0.5, "formation_energy_eV_per_atom": -0.221, "structure_is_by_analogy": true}, {"formula": "Y2Zn", "space_group": "Pnma", "share_of_atoms": 0.5, "formation_energy_eV_per_atom": -0.273, "structure_is_from": "OQMD"}], "energy_above_that_mixture_meV_per_atom": 33}, "notes_on_the_results": {"notes": ["The magnetic order is undecided, since the lowest states are too close to rank with confidence."]}, "run_times": {"relaxation_and_ground_state": ["The learned potential PET-MAD, first guess at the structure, which DFT may not use (6 atoms): 13 s on 4 vCPUs (AMD EPYC).", "r²SCAN single point, 18 runs: from 7 s (6 atoms, 196 k-points, light settings) to 43 s (12 atoms, 100 k-points, spin-polarised, light settings) on 4 vCPUs (AMD EPYC), summing to 7.1 min.", "r²SCAN single point, 5 runs (12 atoms, spin-polarised): from 14 s (288 k-points) to 29 s (128 k-points, light settings) on 16 vCPUs (AMD EPYC), summing to 1.8 min.", "r²SCAN relaxation, 8 runs (spin-polarised): from 11 s (6 atoms, 256 k-points, 4 steps) to 51 s (12 atoms, 288 k-points, 4 steps) on 16 vCPUs (AMD EPYC), summing to 3.8 min.", "r²SCAN single point with band energies (6 atoms, 576 k-points, bands at 149 k-points, spin-polarised): 12 s on 16 vCPUs (AMD EPYC).", "Together these used 2.0 vCPU-hours."]}}